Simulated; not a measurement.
{"formula": "YCd4O(BO3)3", "space_group": "Cm", "property": "piezoelectric response", "method": {"name": "r²SCAN, from the Berry phases and stresses of strained cells, the Born charges and the vibrations at Γ, at 0 K", "program": "dft", "known_error": "In our tests of r²SCAN on three crystals like wurtzite, d₃₃ was 2 to 20% from the measured one, and a soft crystal's coefficients, or those whose electrons' and atoms' parts largely cancel, can be much further off."}, "notes": ["The coefficients are the independent ones of one domain, in Voigt's notation, with x along a and y in the plane of a and b. e is for a held strain, and d for a free crystal. Both change sign in the inverted crystal.", "The remaining notes are on the crystal's structure and ground state.", "The gap in r²SCAN is typically 20 to 30% too narrow, by our tests."], "caution": "Some of these results are doubtful; see the notes after them.", "structure": {"cell": {"a": 7.924, "b": 15.726, "c": 3.491, "beta": 99.99}, "sites": [["Y", "2a", 0.0006, 0, -0.0041], ["Cd", "4b", 0.1401, 0.3882, 0.3351], ["Cd", "4b", 0.2615, 0.184, 0.6337], ["B", "2a", 0.3693, 0, 0.7062], ["B", "4b", 0.4513, 0.3039, 0.0868], ["O", "2a", 0.195, 0, 0.5832], ["O", "2a", 0.8236, 0, 0.4231], ["O", "4b", 0.0879, 0.1417, 0.0681], ["O", "4b", 0.2901, 0.324, 0.8919], ["O", "4b", 0.4556, 0.0763, 0.7671], ["O", "4b", 0.476, 0.2323, 0.3129]], "relaxed_in": "r²SCAN", "starting_structure": "a measured one from the Crystallography Open Database"}, "values": {"largest_longitudinal_e_C_per_m2": null, "largest_longitudinal_d_pC_per_N": null, "largest_shear_d_pC_per_N": null, "size_of_hydrostatic_d_pC_per_N": null, "largest_longitudinal_g_mV_m_per_N": null, "largest_thickness_coupling_k2_percent": null, "largest_shear_thickness_coupling_k2_percent": null, "largest_clamped_film_e31f_C_per_m2": null, "largest_harvesting_figure_GPa": null, "e_C_per_m2": null, "d_pC_per_N": null}, "ground_state": {"method": "r²SCAN", "program": "dft", "energy_above_hull_meV_per_atom": 5, "magnetic_order": "none"}, "notes_on_the_results": {"notes": ["No reliable coefficients were found. With the atoms free, the lowest eigenvalue of the elastic constants, which counts a shear's constant twice, is −156.7 GPa. That rests on the vibration at 11 cm⁻¹, a small error in which would change it greatly, so the calculation can't tell whether the crystal is mechanically stable. The lowest eigenvalue belongs to a strain in the proportions ε₄ = 0.2, ε₆ = 1, with x along a and y in the plane of a and b. What the strained cells gave in r²SCAN follows. Those numbers are for a cell that is held in this shape, and don't count as results. Elastic constants, with the atoms free and no field: C₁₁ = 200, C₁₂ = 86.3, C₁₃ = 112, C₂₂ = 184, C₂₃ = 103, C₃₃ = 174, C₄₄ = 28.4, C₅₅ = 43.3, C₆₆ = −73.8, C₁₅ = 12.8, C₂₅ = 5.3, C₃₅ = 8.5 and C₄₆ = −22.1 GPa. Piezoelectric stress coefficients, with x along a and y in the plane of a and b: e₁₁ = 0.40, e₁₂ = 0.83, e₁₃ = −0.25, e₁₅ = 0.00, e₂₄ = 0.52, e₂₆ = 1.84, e₃₁ = 0.33, e₃₂ = 0.98, e₃₃ = −0.36 and e₃₅ = −0.36 C/m².", "The lowest vibration at Γ, at 11 cm⁻¹, is too near zero to tell whether the crystal would distort."]}, "run_times": {"this_property": ["r²SCAN DFPT Γ-point phonons, permittivity and Born charges with their ground state (18 atoms, 81 k-points, further k-points of its own for the field's response): 50 s on 16 vCPUs (AMD EPYC).", "r²SCAN single point with Berry-phase polarisation, 5 runs (18 atoms, 112 k-points): 16 to 32 s each on 4 vCPUs (AMD EPYC), summing to 2.3 min.", "r²SCAN single point with Berry-phase polarisation, 4 runs (18 atoms, 112 k-points): 8 to 16 s each on 16 vCPUs, summing to 44 s.", "Together these used 34 vCPU-minutes."]}}